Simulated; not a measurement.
{"material": "amorphous SiO₂/largely crystalline HfO₂ with an oxide layer of 75% Gd and 25% Mg", "family": "dipole layers between amorphous silica and largely crystalline hafnia", "design": {"dopant": "Gd", "codopant": "Mg", "share": 25}, "added_cations_1e14_per_cm2": {"Gd": 5.44, "Mg": 1.81}, "method": "Learned potentials made this structure. NEP89 quenched the two films, and PET-MAD relaxed them, and then, with every mass set to 25 u, melted the middle of the stack at 5000 K, held it at 3200 K for 4.5 ps, cooled it to 1400 K in 9 ps and then to 100 K, and relaxed it. r²SCAN in VASP at 420 eV (PAW, Γ point, dipole correction) then relaxed it for up to 12 steps, towards 0.12 eV/Å. Atoms tagged 0 stayed where the potentials put them, and those tagged 2 moved as one body. A threshold shift is the vacuum step of a blank, which is the same stack with a layer of HfO₂, less this stack's. The learned potential is poor for open 4f shells, so it melted Y in place of Gd, and only the DFT relaxation tells the two apart. There Gd is trivalent, with its 4f electrons held in the core, so their levels are left out of the gap. Our DFT code has no PAW file of Eu, Gd or Yb with 4f in the core, so VASP calculated these cells. The undoped ones are our DFT code's.", "check_against_measurements": "This method missed its check: for six elements, differences between mean shifts were 0.32 V off, where 0.25 was allowed and predicting no change gives 0.44. That supports a large change's direction, and not its size. The other quantities are unchecked. Measured with Gd alone, in other stacks: about −0.35 V from a cap of unknown dose, though +0.11 V without the gate's silicon overlayer (Caraveo-Frescas et al., Applied Physics Letters, 2012).", "limits": "There is no silicon channel, gate metal or fixed charge, and the layer was put at the interface by hand. The potentials have no explicit long-range electrostatics. PET-MAD's energies favour large dipoles more than r²SCAN's do, so it probably exaggerates differences between layers. The slab's free faces can set its gap. The melt's height is fixed by an assumed volume for each oxide, which the added thickness mostly repeats.", "note": "This is one small glass. Its step scatters from glass to glass by 0.6 to 1.2 V, depending on the layer, so only the mean of many is a prediction. A state's shares are of its weight inside VASP's PAW spheres, and another division would give other shares.", "zero_of_the_shifts": "The blank only adds HfO₂ to HfO₂, which should shift nothing, yet its vacuum step lies 0.26 ± 0.05 V from that of the stack with no layer, for an unknown cause. So the zero of these shifts is unsure by about that much, and those from the blank were mostly more negative than the measured ones.", "threshold_shift_of_all_cells_V": {"mean": -0.456, "standard_error": 0.075, "cells": 126, "mean_from_the_stack_with_no_layer": -0.186}, "r2SCAN": {"vacuum_step_hafnia_less_silica_eV": -0.597, "slab_gap_eV": 4.141, "highest_filled_state_shares": {"Si": 0.01, "O": 0.97, "Hf": 0.0, "Gd": 0.02, "Mg": 0.0}, "lowest_empty_state_shares": {"Si": 0.0, "O": 0.16, "Hf": 0.82, "Gd": 0.02, "Mg": 0.0}, "threshold_shift_V": -0.775, "largest_force_left_eV_per_angstrom": 0.146, "dopants": {"Gd": {"effective_coordination_number": 5.53, "oxygen_bond_angstrom": 2.3, "share_of_its_oxygens_on_Si": 0.55, "share_of_its_oxygens_on_Hf": 0.58}, "Mg": {"effective_coordination_number": 4.05, "oxygen_bond_angstrom": 2.02, "share_of_its_oxygens_on_Si": 0.89, "share_of_its_oxygens_on_Hf": 0.11}}, "Si_O_Si_bridges": 37, "oxygens_on_one_Si": 22, "O_O_bonds": 0}, "structure_from_the_learned_potentials": {"cell_angstrom": [10.5, 10.5, 29.0], "elements": "Si Si Si O Si O Si O O O O Si Si Si Si O O Si O Si Si O O Si O Si O O Si O O Si O Si O Si Si O Si Si Si O O O O O O O O Si O O O O Si O O O O O O O O O O O O O O O O O O Hf Hf O O O O O O O O O Hf O O O O O O O O Hf O O O Hf O Hf O O Hf O Hf Hf Hf O O O Hf O O Hf Hf O O Hf O O Hf Hf O O O Hf Hf O O Hf Hf O Hf O O O O Hf Hf O O Hf O O O O O Gd Gd O Gd O Gd Mg Gd Mg O O O O O Gd O", "tags": "1011110001110111010111011010011010000100011100000101010010010000010101112111121121112221222121112212112211222222221122221121211112112121121212211111111111111111111", "positions_angstrom": [[2.291, 3.79, 11.981], [4.583, 10.281, 6.281], [5.888, 5.953, 11.174], [9.561, 5.183, 12.235], [3.017, 6.703, 11.582], [8.518, 3.92, 10.179], [7.96, 3.932, 8.667], [3.571, 0.845, 5.523], [2.392, 4.998, 7.785], [6.583, 2.288, 16.356], [5.94, 6.839, 9.843], [6.143, 5.208, 19.076], [2.43, 1.911, 6.04], [0.317, 0.163, 16.037], [5.056, 2.94, 10.593], [2.98, 0.703, 9.978], [4.439, 0.126, 7.884], [1.682, 1.481, 13.657], [9.932, 1.533, 7.54], [7.412, 0.847, 11.257], [8.736, 6.555, 12.219], [2.422, 5.389, 12.434], [4.771, 2.489, 9.062], [5.569, 0.991, 16.578], [5.726, 4.41, 10.801], [3.667, 1.329, 8.686], [3.038, 6.362, 9.977], [2.744, 3.464, 5.612], [8.448, 7.494, 6.838], [2.849, 0.455, 13.203], [9.354, 0.683, 15.565], [3.612, 7.319, 6.568], [2.132, 3.103, 13.52], [7.721, 10.218, 6.1], [0.664, 5.128, 5.919], [2.115, 6.365, 8.617], [6.062, 6.389, 8.307], [7.986, 1.481, 12.658], [2.249, 4.91, 6.16], [8.604, 1.15, 8.393], [9.87, 1.815, 5.936], [0.985, 3.631, 11.083], [0.362, 9.061, 10.006], [9.091, 7.15, 10.708], [9.361, 3.34, 5.598], [0.924, 1.578, 5.471], [7.606, 2.42, 8.208], [9.434, 7.773, 8.116], [8.337, 8.736, 5.798], [10.095, 7.771, 9.574], [4.711, 6.505, 7.447], [6.08, 1.822, 11.075], [7.852, 10.403, 7.712], [7.065, 6.28, 12.247], [9.651, 4.77, 6.342], [9.295, 4.494, 7.915], [0.624, 6.416, 9.326], [6.132, 10.405, 5.754], [3.072, 6.178, 5.512], [6.927, 9.891, 11.609], [4.128, 8.732, 5.982], [7.008, 7.414, 7.532], [8.808, 6.131, 6.008], [6.715, 4.896, 8.296], [2.352, 7.602, 7.578], [5.094, 8.842, 13.584], [8.712, 0.802, 5.356], [4.916, 4.949, 14.462], [2.51, 1.845, 7.667], [8.587, 0.95, 10.037], [4.615, 6.535, 12.048], [3.796, 9.21, 17.017], [8.739, 1.683, 23.57], [0.374, 5.14, 17.883], [3.869, 10.465, 18.875], [9.428, 3.548, 17.589], [7.752, 4.499, 15.49], [8.709, 3.434, 21.616], [1.195, 6.85, 18.828], [10.254, 1.778, 20.068], [1.055, 8.669, 23.644], [9.301, 6.568, 17.546], [5.851, 5.556, 17.506], [2.081, 4.428, 19.063], [4.864, 5.172, 22.1], [8.743, 8.676, 23.58], [8.706, 10.423, 21.624], [4.751, 5.203, 19.94], [5.984, 3.425, 21.804], [3.494, 1.676, 23.582], [8.712, 6.934, 21.614], [7.932, 1.403, 19.065], [0.739, 6.928, 21.815], [0.661, 0.05, 19.467], [1.244, 6.239, 16.332], [9.775, 5.142, 19.804], [3.495, 8.667, 23.57], [7.453, 6.925, 23.196], [3.699, 6.921, 18.156], [10.119, 5.18, 22.101], [6.598, 7.326, 15.622], [6.938, 3.856, 19.178], [7.448, 3.429, 23.196], [3.46, 6.905, 21.622], [8.874, 7.254, 19.414], [2.876, 6.155, 19.709], [10.119, 8.675, 22.113], [3.454, 10.428, 21.625], [3.455, 3.416, 21.616], [3.493, 5.163, 23.576], [10.12, 1.677, 22.108], [1.052, 1.678, 23.638], [1.05, 5.178, 23.634], [7.451, 10.427, 23.204], [2.125, 7.956, 17.271], [6.972, 6.533, 19.425], [0.732, 3.427, 21.818], [2.204, 10.423, 23.214], [6.304, 8.673, 23.628], [0.733, 10.425, 21.83], [8.76, 3.135, 19.492], [8.807, 2.655, 15.869], [6.298, 5.176, 23.625], [9.858, 3.238, 14.43], [8.74, 5.184, 23.567], [5.261, 7.008, 14.158], [5.828, 4.232, 16.048], [1.334, 3.637, 16.7], [7.685, 8.821, 18.885], [2.203, 6.919, 23.207], [6.842, 10.495, 19.719], [3.514, 7.216, 15.094], [4.863, 1.677, 22.106], [10.105, 8.805, 20.016], [6.301, 1.682, 23.629], [5.034, 8.976, 19.812], [2.338, 1.326, 19.161], [4.871, 8.671, 22.104], [2.694, 2.895, 17.871], [5.978, 10.426, 21.82], [6.003, 10.398, 17.726], [2.203, 3.423, 23.205], [5.985, 6.922, 21.805], [5.13, 1.219, 19.928], [5.402, 0.368, 15.107], [3.899, 3.95, 16.659], [1.439, 1.122, 15.24], [8.61, 6.504, 15.464], [2.613, 4.962, 15.149], [0.252, 0.438, 17.621], [5.769, 7.966, 17.825], [8.974, 7.394, 13.552], [3.493, 9.594, 14.795], [6.412, 10.258, 13.43], [9.536, 2.91, 12.321], [10.189, 4.928, 10.312], [2.157, 9.247, 18.961], [4.108, 1.423, 17.226], [0.542, 1.185, 12.559], [1.054, 9.188, 15.902], [2.432, 8.1, 12.0], [1.765, 10.113, 11.264], [3.647, 3.146, 11.403]]}, "structure_after_r2SCAN": {"cell_angstrom": [10.5, 10.5, 29.0], "elements": "Si Si Si O Si O Si O O O O Si Si Si Si O O Si O Si Si O O Si O Si O O Si O O Si O Si O Si Si O Si Si Si O O O O O O O O Si O O O O Si O O O O O O O O O O O O O O O O O O Hf Hf O O O O O O O O O Hf O O O O O O O O Hf O O O Hf O Hf O O Hf O Hf Hf Hf O O O Hf O O Hf Hf O O Hf O O Hf Hf O O O Hf Hf O O Hf Hf O Hf O O O O Hf Hf O O Hf O O O O O Gd Gd O Gd O Gd Mg Gd Mg O O O O O Gd O", "tags": "1011110001110111010111011010011010000100011100000101010010010000010101112111121121112221222121112212112211222222221122221121211112112121121212211111111111111111111", "positions_angstrom": [[2.338, 3.69, 11.921], [4.583, 10.281, 6.281], [5.936, 5.863, 11.145], [9.57, 5.104, 12.383], [3.076, 6.609, 11.621], [8.54, 3.909, 10.177], [7.96, 3.932, 8.667], [3.571, 0.845, 5.523], [2.392, 4.998, 7.785], [6.954, 1.965, 16.191], [5.943, 6.803, 9.851], [6.58, 4.848, 18.838], [2.43, 1.911, 6.04], [0.618, -0.182, 15.88], [5.134, 2.876, 10.582], [2.994, 0.698, 9.972], [4.439, 0.126, 7.884], [1.846, 1.334, 13.586], [9.932, 1.533, 7.54], [7.438, 0.707, 11.187], [8.772, 6.495, 12.198], [2.441, 5.28, 12.402], [4.771, 2.489, 9.062], [5.954, 0.658, 16.389], [5.848, 4.323, 10.768], [3.667, 1.329, 8.686], [3.018, 6.391, 9.99], [2.744, 3.464, 5.612], [8.448, 7.494, 6.838], [3.053, 0.369, 13.09], [9.631, 0.285, 15.412], [3.612, 7.319, 6.568], [2.266, 2.953, 13.43], [7.721, 10.218, 6.1], [0.664, 5.128, 5.919], [2.115, 6.365, 8.617], [6.062, 6.389, 8.307], [8.046, 1.179, 12.648], [2.249, 4.91, 6.16], [8.604, 1.15, 8.393], [9.87, 1.815, 5.936], [1.015, 3.558, 11.039], [0.381, 8.924, 10.057], [9.117, 6.937, 10.644], [9.361, 3.34, 5.598], [0.924, 1.578, 5.471], [7.606, 2.42, 8.208], [9.434, 7.773, 8.116], [8.337, 8.736, 5.798], [10.096, 7.674, 9.557], [4.711, 6.505, 7.447], [6.166, 1.75, 11.035], [7.852, 10.403, 7.712], [7.107, 6.201, 12.23], [9.651, 4.77, 6.342], [9.295, 4.494, 7.915], [0.617, 6.342, 9.283], [6.132, 10.405, 5.754], [3.072, 6.178, 5.512], [7.002, 9.714, 11.39], [4.128, 8.732, 5.982], [7.008, 7.414, 7.532], [8.808, 6.131, 6.008], [6.715, 4.896, 8.296], [2.352, 7.602, 7.578], [5.476, 8.533, 13.456], [8.712, 0.802, 5.356], [5.272, 4.672, 14.265], [2.51, 1.845, 7.667], [8.651, 0.957, 10.026], [4.657, 6.342, 12.033], [4.21, 8.921, 16.801], [9.204, 1.336, 23.311], [0.798, 4.817, 17.685], [4.283, 10.108, 18.662], [9.865, 3.205, 17.382], [8.131, 4.116, 15.294], [9.174, 3.087, 21.357], [1.646, 6.517, 18.564], [10.688, 1.428, 19.828], [1.519, 8.322, 23.385], [9.691, 6.21, 17.335], [6.251, 5.17, 17.276], [2.53, 4.114, 18.852], [5.328, 4.824, 21.841], [9.208, 8.329, 23.321], [9.171, 10.076, 21.365], [5.188, 4.871, 19.698], [6.448, 3.078, 21.545], [3.958, 1.329, 23.323], [9.177, 6.587, 21.355], [8.364, 1.075, 18.816], [1.204, 6.581, 21.556], [1.103, -0.311, 19.258], [1.547, 5.928, 16.089], [10.231, 4.798, 19.577], [3.96, 8.32, 23.311], [7.918, 6.578, 22.937], [4.125, 6.588, 17.902], [10.584, 4.833, 21.842], [7.014, 6.927, 15.444], [7.395, 3.512, 18.966], [7.912, 3.082, 22.937], [3.925, 6.558, 21.363], [9.296, 6.917, 19.186], [3.312, 5.844, 19.464], [10.584, 8.328, 21.854], [3.918, 10.081, 21.366], [3.919, 3.069, 21.357], [3.958, 4.816, 23.317], [10.585, 1.33, 21.849], [1.517, 1.331, 23.379], [1.515, 4.83, 23.375], [7.916, 10.08, 22.945], [2.574, 7.614, 17.003], [7.414, 6.176, 19.169], [1.196, 3.08, 21.559], [2.669, 10.076, 22.954], [6.769, 8.326, 23.369], [1.197, 10.078, 21.571], [9.208, 2.787, 19.272], [9.12, 2.274, 15.772], [6.763, 4.829, 23.366], [10.158, 2.85, 14.311], [9.205, 4.837, 23.308], [5.597, 6.724, 14.075], [6.208, 3.894, 15.808], [1.765, 3.325, 16.538], [8.116, 8.486, 18.71], [2.668, 6.572, 22.948], [7.281, 10.169, 19.478], [3.853, 6.945, 15.033], [5.327, 1.33, 21.847], [10.562, 8.442, 19.777], [6.765, 1.335, 23.37], [5.459, 8.638, 19.592], [2.752, 0.968, 18.944], [5.336, 8.324, 21.844], [3.112, 2.557, 17.703], [6.443, 10.079, 21.56], [6.44, 10.062, 17.508], [2.668, 3.076, 22.946], [6.45, 6.574, 21.546], [5.566, 0.878, 19.689], [5.782, 0.079, 14.905], [4.325, 3.553, 16.462], [1.668, 0.892, 15.144], [9.091, 6.113, 15.21], [2.982, 4.647, 15.003], [0.572, 0.078, 17.459], [6.214, 7.623, 17.588], [9.046, 7.471, 13.419], [3.816, 9.37, 14.561], [6.872, 9.902, 13.336], [9.591, 2.694, 12.244], [10.2, 4.9, 10.374], [2.581, 8.901, 18.708], [4.496, 1.068, 17.037], [0.694, 1.032, 12.485], [1.439, 8.892, 15.697], [2.579, 8.013, 12.137], [1.865, 9.982, 11.251], [3.727, 3.125, 11.361]]}, "run_times": ["melt and quench of 2 cells with the learned potential PET-MAD, 64 runs (163 atoms): 2,871 to 4,697 s each on 4 vCPUs (AMD EPYC).", "r²SCAN relaxation in VASP, 126 runs (163 atoms): 988 to 4,144 s each on 16 vCPUs (AMD EPYC, Intel Xeon).", "HSE06 single point in VASP, 4 runs (163 atoms): 1,244 to 1,640 s each on 16 vCPUs (AMD EPYC, Intel Xeon)."]}